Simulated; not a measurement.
{"formula": "BaSrMg2F8", "space_group": "I-4", "property": "refractive index and optical absorption", "method": {"name": "r²SCAN by independent particles, moved to HSE06's gap, without excitons, local fields, phonons or spin–orbit coupling", "program": "dft", "known_error": "In our tests on 54 crystals with direct gaps over 1.2 eV, it missed the refractive index measured below the gap by 3% on average, while Abbe numbers were about a quarter too high, and absorption near the edge was often only half the measured."}, "notes": ["The onsets rest on HSE06's gap, which is too narrow in such halides, and leave out excitons, which lower a real edge and so take back part of that error. In our tests on five, that gap lay from 1.5 eV under the measured edge of absorption to 0.3 above it.", "The remaining notes are on the crystal's structure and ground state.", "The gap of a halide in r²SCAN is typically 25 to 35% too narrow, by our tests."], "values": {"refractive_index_at_long_wavelengths": 1.43, "electronic_permittivity": 2.04, "refractive_index_at_589_nm": 1.44, "refractive_index_at_589_nm_by_polarisation": {"across c": 1.43, "along c": 1.44}, "birefringence_at_long_wavelengths": 0.003, "birefringence_at_589_nm": 0.003, "abbe_number": 100, "onset_of_direct_absorption_at_1_per_μm_eV": 8.99, "onset_above_band_gap_eV": 0.09, "onset_of_direct_absorption_at_10_per_μm_eV": 9.57, "direct_absorption_at_589_nm_per_μm": 0, "efficiency_of_an_ideal_solar_cell_0.5_μm_thick_by_direct_absorption_percent": 0.0}, "structure": {"cell": {"a": 5.538, "c": 11.938}, "sites": [["Ba", "2a", 0, 0, 0], ["Sr", "2c", 0, 0.5, 0.25], ["Mg", "2b", 0, 0, 0.5], ["Mg", "2d", 0, 0.5, 0.75], ["F", "8g", 0.1442, 0.2478, 0.4137], ["F", "8g", 0.1668, 0.744, 0.8289]], "relaxed_in": "r²SCAN", "starting_structure": "a calculated one from the Alexandria database"}, "ground_state": {"method": "r²SCAN", "program": "dft", "energy_above_hull_meV_per_atom": 88, "magnetic_order": "none"}, "notes_on_the_results": {"notes": ["Every transition is moved up by 1.37 eV, which makes the least direct gap 8.91 eV, as in HSE06. That is also its band gap, to within 0.02 eV.", "The transition across r²SCAN's least direct gap, at Γ, is allowed: its Kane energy 2|p|²/m is 1.67 eV, as a mean over polarisations (2.5 across c and 0.00 along c). That is summed over the 2 transitions within about 0.03 eV of the lowest. Another strong transition lies only 0.11 eV higher, and isn't counted.", "The polarisations' onsets lie close together: their spread, from where one reaches 1 per μm to where all do, is 0.07 eV.", "Up to 16 eV, the mean ε₂, smoothed, has a peak of 2.2 at 13.0 eV."]}, "run_times": {"this_property": ["HSE06 single point with band energies (12 atoms, 32 k-points, bands at 3 k-points): 20 s on 16 vCPUs (AMD EPYC).", "r²SCAN single point with independent-particle optics, 2 runs (12 atoms, 5×5×5 k-mesh): 21 s (1 k-point for the optics, 41 empty bands) and 2.5 min (57 empty bands) on 4 vCPUs (AMD EPYC).", "Together these used 17 vCPU-minutes."]}}